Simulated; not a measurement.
{"material": "amorphous Hf₃₀La₃₀Al₂₁Si₁₉ oxide", "family": "amorphous high-κ oxides", "design": {"base": "Al", "second": "Si", "second_percent": 19, "third": "Hf", "third_percent": 30, "fourth": "La", "fourth_percent": 30, "nitrogen": 0}, "nominal_atomic_percent": {"Al": 7.65, "Hf": 10.93, "La": 10.93, "O": 63.57, "Si": 6.92}, "method": "One cell of this glass, which learned potentials quenched from the melt and DFT then relaxed. One cell's values scatter about the glass's. Springs kept the hot anions from pairing. So fast a quench leaves more disorder than a real glass has, and the composition may really crystallise or unmix. VASP then calculated the cells in r²SCAN+rVV10 at one k-point, without spin. A cell counts as relaxed if no force is over 0.15 eV/Å. A learned potential proposes how the ions follow a strain or a field, and directions in which it slides are pinned. That can leave one cell's modulus a fifth too high. The moduli are Voigt's averages, an upper bound. Neighbours are counted within 1.32 times the cation's usual distance to its three nearest anions, and their means are over the cations. The mean bond length averages each kind of bond's median. The formation energy is from the elements' crystals and molecules, whose runs had their own cutoff and k-meshes, with no correction. The electrons' responses are plain r²SCAN's. The spectrum is of independent electrons on a finer mesh, with the empty bands raised by HSE06's shift. Tauc's line is fitted where α is 30,000 to 200,000 per cm, and no gap is given where it ends well below the cells' lowest transitions. The index is at 633 nm, from ε∞ in a finite field, with that spectrum's dispersion.", "check_against_measurements": {"summary": "Against measurements on dense films and bulk glasses of oxides and oxynitrides, this method's mean error, and its root-mean-square error in a change, were: density 1% low and 5% (45 cases); Young's modulus 18% low and 21% (29 cases); index 1% high and 3% (34 cases); dielectric constant κ 3% low and 37% (76 cases); Tauc gap 13% low and 23% (31 cases, and 1 with no value). Over amorphous materials of all sorts, they were 1% high and 2% for 50 bond lengths, and 1% high and 13% for 53 coordination numbers. No formation energy or thermal conductivity was compared.", "properties": {"density": {"bar": "met", "least_change_taken_as_resolved": "12%"}, "Young's modulus": {"bar": "missed, with an error in a change of 21% (23% among films), against a bar of 11% and 64% for predicting no change", "least_change_taken_as_resolved": "26%"}, "refractive index": {"bar": "missed, with an error in a change of 4.1% among films, against a bar of 3.5% and 19% for predicting no change", "least_change_taken_as_resolved": "7%"}, "dielectric constant κ": {"bar": "missed, with an error in a change of 37% (45% among films), against a bar of 15% and 90% for predicting no change", "least_change_taken_as_resolved": "57%"}, "Tauc gap": {"bar": "missed, with an error in a change of 23%, against a bar of 9% and 39% for predicting no change", "least_change_taken_as_resolved": "26%"}, "mean bond length": {"bar": "missed, with an error in a change of 2.7% among films, against a bar of 2% and 22% for predicting no change", "least_change_taken_as_resolved": "4%"}, "mean coordination number": {"bar": "missed, with an error in a change of 13% (15% among films), against a bar of 10% and 69% for predicting no change", "least_change_taken_as_resolved": "17%"}}}, "known_limit": "In the comparison with measurements, five of nine films with much La or Zr had a calculated κ of 1.6 to 1.8 times the measured one, though two of LaLuO₃ had a third too little. So a rise in κ that comes from adding either may not be real.", "atoms_in_the_cell": {"Al": 7, "Hf": 11, "La": 11, "O": 63, "Si": 7}, "density_g_per_cm3": 6.384, "youngs_modulus_gpa": 116.215, "mean_coordination": 6.167, "mean_bond_length_angstrom": 2.184, "formation_energy_ev_per_atom": -3.547, "static_dielectric_constant": 17.279, "refractive_index": 1.939, "tauc_gap_ev": 5.852, "bulk_modulus_gpa": 94.158, "shear_modulus_gpa": 44.895, "electronic_dielectric_constant": 3.674, "hse06_gap_between_levels_at_gamma_ev": 5.602, "failures": [], "structure_from_the_learned_potential": {"cubic_cell_side_angstrom": 10.86, "positions_angstrom": {"Al": [[8.685, 0.572, 3.688], [10.418, 9.244, 6.824], [0.264, 6.914, 1.679], [7.412, 6.32, 1.901], [3.783, 7.877, 7.735], [9.553, 0.559, 0.532], [4.343, 6.68, 3.158]], "Hf": [[5.099, 5.316, 10.208], [1.362, 2.398, 9.663], [6.347, 5.356, 4.632], [9.274, 6.474, 6.56], [2.321, 10.818, 7.497], [4.713, 1.389, 4.572], [9.349, 4.517, 3.677], [7.584, 2.421, 5.752], [8.81, 8.076, 3.652], [9.857, 1.1, 7.748], [4.491, 2.107, 10.272]], "La": [[6.074, 9.862, 1.923], [8.481, 7.924, 10.135], [0.827, 6.169, 9.114], [2.704, 4.032, 2.162], [1.571, 6.607, 5.048], [6.943, 2.697, 1.777], [1.253, 1.313, 4.481], [8.471, 3.941, 9.379], [2.6, 10.301, 0.176], [7.14, 9.803, 6.42], [3.897, 4.199, 6.748]], "O": [[7.236, 9.992, 10.747], [10.355, 10.827, 3.452], [9.539, 8.497, 5.525], [9.279, 6.182, 2.441], [7.778, 9.816, 3.81], [3.863, 6.166, 1.571], [9.039, 3.642, 0.906], [10.396, 2.801, 8.904], [0.024, 1.758, 0.592], [4.51, 10.234, 4.223], [1.71, 7.788, 0.77], [10.489, 9.966, 0.839], [2.355, 9.401, 5.765], [3.158, 2.257, 3.556], [6.54, 10.798, 8.376], [1.813, 4.116, 5.509], [4.72, 8.64, 6.353], [9.216, 6.016, 8.661], [3.103, 1.206, 6.073], [7.552, 7.482, 7.501], [1.321, 5.92, 2.725], [4.179, 8.56, 0.659], [5.618, 5.938, 6.431], [0.081, 7.651, 7.358], [4.43, 3.817, 9.031], [0.452, 10.746, 6.569], [8.749, 0.696, 5.624], [4.602, 0.429, 0.541], [5.75, 3.363, 5.118], [0.755, 4.152, 0.165], [2.847, 6.476, 7.159], [1.833, 3.65, 8.057], [8.85, 0.826, 9.777], [8.182, 4.497, 5.561], [3.193, 1.241, 8.948], [10.254, 5.915, 4.799], [7.782, 6.88, 4.901], [9.217, 9.941, 7.89], [10.79, 8.333, 2.841], [0.078, 3.42, 2.722], [0.821, 0.566, 8.921], [6.595, 1.859, 10.249], [1.765, 10.408, 2.404], [0.018, 2.426, 6.319], [7.871, 8.079, 1.723], [3.243, 6.299, 10.097], [8.206, 2.385, 7.615], [4.968, 3.774, 0.689], [6.874, 5.939, 0.272], [5.178, 7.253, 8.694], [4.219, 5.271, 4.163], [8.397, 0.766, 1.834], [5.975, 1.174, 3.063], [3.464, 7.901, 3.998], [2.682, 2.351, 0.364], [10.314, 6.908, 0.079], [6.123, 1.022, 5.952], [8.54, 2.466, 3.852], [6.553, 5.181, 8.666], [10.804, 5.069, 7.082], [2.885, 9.179, 8.548], [6.046, 6.864, 3.056], [7.376, 4.738, 2.928]], "Si": [[0.257, 9.882, 2.352], [0.802, 3.768, 6.75], [7.222, 0.398, 9.721], [6.296, 6.511, 7.776], [3.213, 7.276, 0.56], [10.592, 3.29, 1.113], [3.777, 9.089, 5.08]]}}, "structure_relaxed_by_dft": {"cubic_cell_side_angstrom": 10.831, "positions_angstrom": {"Al": [[8.652, 0.563, 3.675], [10.385, 9.215, 6.805], [0.268, 6.902, 1.668], [7.402, 6.296, 1.871], [3.752, 7.837, 7.742], [9.535, 0.553, 0.527], [4.326, 6.664, 3.123]], "Hf": [[5.061, 5.318, 10.188], [1.362, 2.401, 9.635], [6.317, 5.348, 4.606], [9.228, 6.466, 6.541], [2.314, 10.789, 7.486], [4.717, 1.382, 4.581], [9.327, 4.503, 3.655], [7.573, 2.417, 5.746], [8.797, 8.023, 3.65], [9.825, 1.092, 7.743], [4.485, 2.113, 10.246]], "La": [[6.068, 9.816, 1.927], [8.479, 7.947, 10.096], [0.823, 6.124, 9.062], [2.706, 4.009, 2.175], [1.545, 6.614, 5.042], [6.92, 2.683, 1.779], [1.249, 1.305, 4.465], [8.434, 3.929, 9.38], [2.602, 10.299, 0.18], [7.111, 9.765, 6.384], [3.869, 4.159, 6.703]], "O": [[7.236, 9.981, 10.726], [10.328, 10.802, 3.442], [9.454, 8.505, 5.526], [9.26, 6.162, 2.407], [7.761, 9.778, 3.796], [3.862, 6.144, 1.53], [9.028, 3.646, 0.956], [10.373, 2.817, 8.875], [0.03, 1.753, 0.581], [4.553, 10.191, 4.245], [1.709, 7.817, 0.799], [10.486, 9.94, 0.836], [2.35, 9.397, 5.742], [3.164, 2.239, 3.557], [6.52, 10.754, 8.356], [1.789, 4.111, 5.464], [4.696, 8.598, 6.365], [9.19, 5.994, 8.639], [3.114, 1.22, 6.073], [7.51, 7.451, 7.494], [1.326, 5.902, 2.703], [4.19, 8.544, 0.654], [5.584, 5.91, 6.406], [0.097, 7.613, 7.281], [4.362, 3.83, 9.017], [0.447, 10.714, 6.56], [8.724, 0.688, 5.618], [4.63, 0.447, 0.547], [5.732, 3.352, 5.103], [0.771, 4.144, 0.168], [2.824, 6.442, 7.138], [1.81, 3.649, 8.015], [8.838, 0.832, 9.747], [8.171, 4.491, 5.52], [3.186, 1.235, 8.927], [10.181, 5.99, 4.741], [7.717, 6.872, 4.897], [9.203, 9.88, 7.913], [10.775, 8.306, 2.849], [0.117, 3.388, 2.735], [0.815, 0.568, 8.91], [6.597, 1.882, 10.208], [1.781, 10.383, 2.427], [0.003, 2.408, 6.291], [7.865, 8.054, 1.703], [3.195, 6.315, 10.049], [8.179, 2.383, 7.61], [4.955, 3.754, 0.697], [6.86, 5.893, 0.25], [5.146, 7.201, 8.694], [4.206, 5.245, 4.121], [8.382, 0.764, 1.826], [6.013, 1.16, 3.097], [3.458, 7.876, 3.985], [2.673, 2.316, 0.374], [10.31, 6.903, 0.059], [6.109, 1.034, 5.977], [8.538, 2.459, 3.846], [6.519, 5.13, 8.632], [10.735, 5.051, 7.015], [2.855, 9.148, 8.541], [6.03, 6.852, 3.017], [7.361, 4.726, 2.911]], "Si": [[0.271, 9.852, 2.356], [0.779, 3.757, 6.711], [7.207, 0.408, 9.69], [6.26, 6.47, 7.759], [3.195, 7.279, 0.55], [10.585, 3.277, 1.126], [3.778, 9.054, 5.075]]}}, "run_times": ["melt and quench on the learned potential PET-MAD-S 1.6 (with VASP's single points, to correct its pressure), 6 runs (99 to 104 atoms): 7,572 to 10,448 s each on 4 vCPUs (AMD EPYC).", "r²SCAN+rVV10 relaxation in VASP, 6 runs (99 to 104 atoms): 386 to 791 s each on 16 vCPUs (AMD EPYC).", "r²SCAN response to a field in VASP, 4 runs (99 to 104 atoms): 2,423 to 3,012 s each on 16 vCPUs (AMD EPYC).", "r²SCAN+rVV10 force constants in VASP, 4 runs (99 to 104 atoms): 949 to 1,800 s each on 16 vCPUs (AMD EPYC, Intel Xeon).", "r²SCAN+rVV10 elastic constants in VASP, 6 runs (99 to 104 atoms): 1,195 to 4,028 s each on 16 vCPUs (AMD EPYC).", "HSE06 levels in VASP, 4 runs (99 to 104 atoms): 286 to 540 s each on 16 vCPUs (AMD EPYC).", "r²SCAN optical spectrum in VASP, 4 runs (99 to 104 atoms): 640 to 1,458 s each on 16 vCPUs (AMD EPYC, Intel Xeon)."]}